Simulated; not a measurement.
{"formula": "K2MnI4", "space_group": "P2_1/m", "property": "magnetic ground state among collinear orders", "method": {"name": "r²SCAN+U+rVV10 (U = 1.7 eV on Mn)", "program": "dft", "known_error": "On oxides and halides with a U in our tests, it told rightly whether a magnet has a net moment or is an antiferromagnet in 158 of 184, missed measured ordered moments by 0.3 μB on average, and gave an order to 10 of 11 that really have none. Its competing phases and elements may have used any of our builds. Put on one zero, their energies agreed within 0.13 meV per atom in nine of ten, but about one magnetic run in fifty ended in another state."}, "notes": ["The moments are spins alone, and a site's is that within a sphere whose radius is about 0.4 of its atom's shortest bond.", "The values with spin–orbit coupling rest on a further run, with no atom moved and the spins started along c. All the others leave it out.", "In our tests on five chlorides and bromides, the gap in r²SCAN with a U was up to 1.5 eV too narrow.", "With spin–orbit coupling a gap in r²SCAN+U+rVV10 is usually too narrow, so it needn't be nearer the real one than the gap without."], "caution": "Some of these results are doubtful; see the notes after them.", "structure": {"cell": {"a": 7.898, "b": 8.085, "c": 9.44, "beta": 107.64}, "sites": [["K", "2e", 0.2255, 0.25, 0.0569], ["K", "2e", 0.2449, 0.25, 0.561], ["Mn", "2e", 0.7701, 0.25, 0.1947], ["I", "2e", 0.579, 0.25, 0.388], ["I", "2e", 0.5803, 0.25, 0.9036], ["I", "4f", 0.0045, 0.5059, 0.2552]], "relaxed_in": "r²SCAN+U+rVV10 (U = 1.7 eV on Mn)", "starting_structure": "a calculated one from the Materials Project"}, "values": {"magnetic_order": "antiferromagnetic", "kind_of_order_is_decided_in_this_method": true, "net_moment_μB_per_formula_unit": 0.0, "site_moments_μB": {"Mn": [4.5, -4.5]}, "with_spin_orbit": {"sizes_of_spin_moments_μB": {"Mn": 4.49}}, "without_it_on_the_same_k_points": {"sizes_of_spin_moments_μB": {"Mn": 4.5}}, "list_of_orders": [{"order": "the ground state's order (spins opposed in half of the Mn–Mn pairs at 6.21 Å, half at 7.08 Å and half at 7.15 Å)", "energy_meV_per_magnetic_atom": -0.9}, {"order": "spins opposed in all of the Mn–Mn pairs at 6.21 Å, all at 7.08 Å and none at 7.15 Å", "energy_meV_per_magnetic_atom": -0.6}, {"order": "spins opposed in all of the Mn–Mn pairs at 6.21 Å, none at 7.08 Å and none at 7.15 Å", "energy_meV_per_magnetic_atom": -0.5}, {"order": "spins opposed in all of the Mn–Mn pairs at 6.21 Å, all at 7.08 Å and all at 7.15 Å", "energy_meV_per_magnetic_atom": -0.5}, {"order": "parallel spins", "energy_meV_per_magnetic_atom": 0}]}, "ground_state": {"method": "r²SCAN+U+rVV10", "program": "dft", "energy_above_hull_meV_per_atom": 17}, "notes_on_the_results": {"notes": ["By their coarse meshes of k-points, the list's energies can be several meV off.", "The lowest orders that were compared lie within 1 meV per magnetic atom of each other, so in this method the crystal would order only below about 10 K, if at all, unless other pairs of spins couple more strongly.", "Spins are opposed in half of the Mn–Mn pairs at 6.21 Å and in half at 7.08 Å. The spins form alternating (110) layers, 5.5 Å apart. With its spins parallel, the net moment is 5.00 μB per formula unit, which counts the spin outside the spheres too.", "This is the lowest state found from nine collinear starts. The list's distances and energies, per Mn, are from rougher runs with fewer k-points, on the structure relaxed from parallel spins. With the full k-points, and relaxed only where that promised a gain, this state lies 0.9 meV per Mn below parallel spins. Relaxing this order promised next to no gain, so its structure is the one to which the parallel start relaxed. The list leaves out further states, from −0.4 up.", "The ground state's band edges weren't searched for again with spin–orbit coupling, so its gap with that may be too wide."]}}